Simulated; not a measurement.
{"material": "amorphous Si₆₇N₃₃ at 2.565 g/cm³", "family": "covalent amorphous films", "design": {"base": "Si", "second": "N", "second_percent": 33, "third": null, "third_percent": 0, "fourth": null, "fourth_percent": 0, "packing": 97}, "nominal_atomic_percent": {"N": 33.0, "Si": 67.0}, "method": "One cell of this glass, which learned potentials quenched from the melt and DFT then relaxed. One cell's values scatter about the glass's. Springs hindered gas molecules from forming while it was hot, and where there is Si they also hinder any O from bonding to C or H. The density is an input. So fast a quench leaves far more dangling bonds than a real film has, and the composition may really crystallise or unmix. VASP then calculated the cells in r²SCAN+rVV10 at one k-point, without spin. A cell counts as relaxed if no force is over 0.15 eV/Å. A learned potential proposes how the ions follow a strain or a field, and directions in which it slides are pinned. That can leave one cell's modulus a fifth too high. The moduli are Voigt's averages, an upper bound. Neighbours are counted within 0.4 Å of the sum of their covalent radii but not across four-membered rings, and their means are over the atoms other than hydrogen. The mean bond length averages each kind of bond's median, and leaves out bonds to hydrogen. The formation energy is from the elements' crystals and molecules, whose runs had their own cutoff and k-meshes, with no correction. The electrons' responses are plain r²SCAN's. The spectrum is of independent electrons on a finer mesh, with the empty bands raised by HSE06's shift. The index is at 633 nm, from ε∞ in a finite field, with that spectrum's dispersion. A defect's absorption can pull a cell's index below √ε∞.", "check_against_measurements": {"summary": "Against measurements on deposited films, at their measured densities, this method's mean error, and its root-mean-square error in a change, were: Young's modulus 15% high and 31% (9 cases, and 4 with no value); index 31% high and 76% (10 cases, and 7 with no value); dielectric constant κ 4% low and 23% (13 cases, and 1 with no value). Over amorphous materials of all sorts, they were 1% high and 2% for 50 bond lengths, and 1% high and 13% for 53 coordination numbers. The index did no better than predicting no change. No formation energy or thermal conductivity was compared.", "properties": {"Young's modulus": {"bar": "missed, with an error in a change of 31%, against a bar of 22% and 143% for predicting no change", "least_change_taken_as_resolved": "37%"}, "dielectric constant κ": {"bar": "missed, with an error in a change of 23%, against a bar of 15% and 40% for predicting no change", "least_change_taken_as_resolved": "27%"}, "mean bond length": {"bar": "missed, with an error in a change of 2.7% among films, against a bar of 2% and 22% for predicting no change", "least_change_taken_as_resolved": "4%"}, "mean coordination number": {"bar": "missed, with an error in a change of 13% (15% among films), against a bar of 10% and 69% for predicting no change", "least_change_taken_as_resolved": "17%"}}, "failed": {"refractive index": "an error in a change of 76%, against a bar of 3.5% and 18% for predicting no change"}}, "atoms_in_the_cell": {"N": 32, "Si": 65}, "density_g_per_cm3": 2.565, "youngs_modulus_gpa": 168.535, "mean_coordination": 3.649, "mean_bond_length_angstrom": 2.035, "formation_energy_ev_per_atom": -0.456, "pressure_gpa": -2.61, "bulk_modulus_gpa": 107.312, "shear_modulus_gpa": 68.054, "hse06_gap_between_levels_at_gamma_ev": 0.97, "failures": ["It gave no response to a field. Its ε∞ was very uneven or far too large, as a level in the gap can make it, and is left out."], "structure_from_the_learned_potential": {"cubic_cell_side_angstrom": 11.375, "positions_angstrom": {"N": [[2.553, 10.272, 4.259], [3.201, 10.096, 1.36], [4.666, 2.845, 6.996], [7.951, 5.276, 9.067], [5.626, 8.978, 0.484], [0.512, 1.221, 3.793], [6.06, 2.008, 4.599], [4.157, 0.72, 2.556], [5.028, 9.345, 3.277], [6.237, 7.649, 5.272], [11.02, 10.313, 3.884], [9.797, 0.503, 1.782], [8.713, 0.624, 4.277], [8.525, 9.044, 4.267], [3.178, 2.399, 4.537], [10.457, 4.747, 2.908], [6.478, 10.424, 5.325], [5.074, 4.605, 9.417], [5.075, 3.426, 2.296], [9.817, 6.972, 7.305], [7.063, 7.659, 2.465], [10.582, 4.911, 5.641], [6.559, 6.339, 11.297], [8.512, 6.211, 4.544], [7.5, 2.1, 2.258], [8.567, 3.434, 4.479], [7.817, 0.794, 11.197], [6.767, 3.511, 11.27], [7.258, 10.626, 2.373], [6.121, 5.228, 6.939], [7.679, 4.938, 2.136], [10.819, 7.589, 4.753]], "Si": [[8.806, 4.836, 3.46], [0.439, 0.175, 6.819], [11.048, 5.772, 10.708], [10.272, 9.912, 6.958], [1.232, 7.274, 1.971], [1.444, 1.51, 0.327], [0.265, 4.66, 4.279], [3.011, 7.948, 9.945], [3.171, 9.438, 5.751], [2.039, 5.821, 9.879], [6.333, 6.973, 6.892], [6.742, 3.518, 1.637], [2.539, 5.421, 7.596], [9.441, 4.458, 9.822], [5.355, 9.121, 4.975], [3.66, 4.187, 10.439], [3.898, 8.693, 0.613], [8.046, 0.61, 1.523], [6.285, 7.977, 10.583], [3.47, 0.415, 0.915], [9.38, 3.718, 6.012], [0.11, 8.983, 0.566], [8.338, 6.984, 8.211], [10.146, 9.153, 4.774], [8.36, 8.582, 9.825], [3.219, 2.12, 6.306], [11.315, 8.013, 7.704], [3.434, 6.688, 1.724], [1.506, 11.231, 8.85], [9.883, 6.46, 5.634], [7.498, 2.229, 8.212], [1.698, 3.435, 1.663], [5.984, 1.891, 6.372], [3.83, 4.331, 1.408], [10.887, 11.35, 0.498], [6.572, 11.079, 6.95], [7.701, 2.052, 3.971], [1.613, 3.234, 7.553], [7.58, 4.387, 7.493], [9.649, 7.545, 0.136], [7.628, 6.486, 1.307], [1.535, 2.664, 3.836], [9.692, 2.353, 8.983], [4.952, 8.14, 8.638], [4.992, 10.535, 8.574], [4.735, 4.481, 7.678], [3.717, 10.441, 2.986], [7.719, 10.559, 4.095], [9.236, 0.422, 10.19], [3.205, 11.182, 7.256], [1.936, 7.413, 6.383], [6.299, 9.192, 2.055], [8.526, 10.453, 8.373], [10.315, 0.454, 3.413], [10.917, 2.278, 7.053], [6.674, 1.924, 10.435], [0.965, 9.018, 9.683], [7.586, 7.58, 4.129], [4.625, 2.139, 3.487], [2.503, 2.084, 9.628], [4.581, 0.859, 10.234], [6.551, 4.935, 10.278], [0.119, 5.18, 1.565], [1.055, 11.098, 4.568], [0.998, 6.938, 4.266]]}}, "structure_relaxed_by_dft": {"cubic_cell_side_angstrom": 11.375, "positions_angstrom": {"N": [[2.554, 10.261, 4.258], [3.218, 10.095, 1.349], [4.705, 2.814, 7.009], [7.982, 5.359, 9.013], [5.623, 8.975, 0.46], [0.514, 1.231, 3.776], [6.071, 1.993, 4.634], [4.149, 0.719, 2.574], [5.031, 9.329, 3.263], [6.232, 7.634, 5.258], [11.018, 10.309, 3.869], [9.779, 0.517, 1.787], [8.707, 0.611, 4.278], [8.515, 9.029, 4.245], [3.166, 2.388, 4.568], [10.462, 4.772, 2.892], [6.463, 10.39, 5.323], [5.105, 4.624, 9.427], [5.068, 3.421, 2.346], [9.812, 6.991, 7.283], [7.062, 7.643, 2.448], [10.598, 4.917, 5.627], [6.584, 6.344, 11.28], [8.51, 6.194, 4.532], [7.479, 2.085, 2.264], [8.598, 3.412, 4.463], [7.808, 0.807, 11.182], [6.644, 3.478, 11.299], [7.256, 10.616, 2.36], [6.121, 5.229, 6.919], [7.676, 4.922, 2.13], [10.81, 7.576, 4.715]], "Si": [[8.812, 4.822, 3.442], [0.391, 0.19, 6.767], [11.074, 5.756, 10.656], [10.258, 9.911, 6.927], [1.244, 7.281, 1.956], [1.44, 1.541, 0.347], [0.274, 4.674, 4.259], [2.992, 7.949, 9.916], [3.156, 9.419, 5.761], [2.064, 5.823, 9.905], [6.326, 6.968, 6.875], [6.721, 3.507, 1.654], [2.544, 5.384, 7.607], [9.298, 4.475, 10.107], [5.34, 9.095, 4.966], [3.73, 4.207, 10.493], [3.889, 8.673, 0.595], [8.029, 0.611, 1.513], [6.303, 7.972, 10.572], [3.472, 0.423, 0.93], [9.4, 3.719, 5.999], [0.105, 9.001, 0.565], [8.335, 7.003, 8.207], [10.136, 9.141, 4.758], [8.365, 8.617, 9.811], [3.236, 2.099, 6.336], [11.311, 8.027, 7.69], [3.487, 6.698, 1.812], [1.456, 11.245, 8.786], [9.874, 6.455, 5.618], [7.501, 2.344, 8.267], [1.708, 3.467, 1.656], [6.045, 1.862, 6.418], [3.854, 4.335, 1.445], [10.883, 0.008, 0.506], [6.58, 11.053, 6.955], [7.7, 2.04, 3.972], [1.606, 3.201, 7.573], [7.618, 4.454, 7.485], [9.678, 7.532, 0.094], [7.662, 6.473, 1.285], [1.539, 2.677, 3.829], [9.688, 2.46, 9.03], [4.954, 8.122, 8.645], [4.989, 10.496, 8.559], [4.765, 4.459, 7.691], [3.722, 10.427, 2.98], [7.707, 10.551, 4.09], [9.259, 0.498, 10.167], [3.21, 11.164, 7.26], [1.927, 7.391, 6.388], [6.301, 9.178, 2.034], [8.557, 10.497, 8.366], [10.306, 0.459, 3.416], [10.882, 2.276, 7.091], [6.629, 1.92, 10.439], [0.963, 9.036, 9.662], [7.581, 7.559, 4.112], [4.623, 2.134, 3.523], [2.462, 1.978, 9.631], [4.562, 0.826, 10.221], [6.617, 4.924, 10.28], [0.116, 5.205, 1.526], [1.054, 11.103, 4.546], [1.008, 6.942, 4.258]]}}, "run_times": ["melt and quenches on learned NEPs in LAMMPS, and an anneal on PET-MAD-S 1.6, 6 runs (97 to 103 atoms): 4,707 to 8,148 s each on 4 vCPUs (AMD EPYC).", "r²SCAN+rVV10 relaxation in VASP, 6 runs (97 to 103 atoms): 244 to 1,604 s each on 16 vCPUs (AMD EPYC, Intel Xeon).", "r²SCAN response to a field in VASP, 4 runs (97 to 103 atoms): 2,100 to 3,584 s each on 16 vCPUs (AMD EPYC).", "r²SCAN+rVV10 force constants in VASP, 4 runs (97 to 103 atoms): 501 to 898 s each on 16 vCPUs (AMD EPYC, Intel Xeon).", "r²SCAN+rVV10 elastic constants in VASP, 6 runs (97 to 103 atoms): 785 to 1,381 s each on 16 vCPUs (AMD EPYC, Intel Xeon).", "HSE06 levels in VASP, 4 runs (97 to 103 atoms): 117 to 188 s each on 16 vCPUs (AMD EPYC, Intel Xeon).", "r²SCAN optical spectrum in VASP, 4 runs (97 to 103 atoms): 412 to 982 s each on 16 vCPUs (AMD EPYC, Intel Xeon).", "r²SCAN response to a field in VASP (again, by damped steps, as the Born charges had missed their sum rule) (97 atoms): 6,382 s on 16 vCPUs (AMD EPYC)."]}